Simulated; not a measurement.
{"formula": "Nd2CuO4", "space_group": "I4/mmm", "property": "magnetic ground state among collinear orders", "method": {"name": "r²SCAN+U (U = 3 eV on Cu)", "program": "our DFT code", "known_error": "It can choose the wrong order, or give one to a crystal that really has none, and on three antiferromagnets of divalent Cu in our tests, r²SCAN with a U made the strongest coupling 1.3 to 1.9 times the measured one. Its competing phases and elements may have used one too. Put on one zero, their energies agreed within 0.13 meV per atom in nine of ten, but about one magnetic run in fifty ended in another state."}, "notes": ["The moments are spins alone, and a site's is that within a sphere whose radius is about 0.4 of its atom's shortest bond.", "Nd is calculated as trivalent, with its 4f electrons held in the core, so their moment and levels are left out. Its PAW file is pslibrary's, regenerated with an added f projector that was set by agreement with VASP.", "In our tests on ten oxides and oxychlorides of divalent Cu, the gap in r²SCAN with a U missed measured ones by 0.4 eV on average, and was from 1.0 too narrow to 0.4 too wide."], "caution": "Some of these results are doubtful; see the notes after them.", "values": {"magnetic_order_without_4f_moments": "antiferromagnetic", "kind_of_order_is_decided_in_this_method": true, "net_moment_without_4f_moments_μB_per_formula_unit": 0.0, "site_moments_without_4f_moments_μB": {"Cu": [0.56, -0.56]}, "list_of_orders": [{"order": "the ground state's order (spins opposed in all of the Cu–Cu pairs at 3.96 Å and half at 6.73 Å)", "energy_meV_per_magnetic_atom": -164}, {"order": "spins opposed in half of the Cu–Cu pairs at 3.96 Å and half at 6.73 Å", "energy_meV_per_magnetic_atom": -67}, {"order": "no moments", "energy_meV_per_magnetic_atom": -8.5}, {"order": "parallel spins (0.4 μB on Cu)", "energy_meV_per_magnetic_atom": 0}]}, "structure": {"cell": {"a": 3.957, "c": 12.244}, "sites": [["Nd", "4e", 0, 0, 0.351], ["Cu", "2a", 0, 0, 0], ["O", "4c", 0, 0.5, 0], ["O", "4d", 0, 0.5, 0.25]], "relaxed_in": "r²SCAN+U (U = 3 eV on Cu)", "starting_structure": "a measured one from the Crystallography Open Database"}, "measured": ["The measured magnetic order of its Cu atoms is antiferromagnetic, in a noncollinear pattern, at 5 K, by neutron diffraction, on a single crystal (Matsuura et al., arXiv:cond-mat/0308236, 2003).", "The measured ordered moment of its Cu atoms is 0.46 μB, at a low temperature, by neutron scattering (quoted by Tranquada, arXiv:cond-mat/0512115, 2005).", "The measured ordered moment of its Nd atoms is about 1.3 μB, at 0.4 K, by neutron scattering, on a single crystal (from a paper on the web site osti.gov). The calculation holds the 4f electrons of Nd in the core, and so leaves out their moments.", "A real order can be non-collinear, or repeat over a longer distance than any of the few arrangements that are calculated.", "An ordered moment that is measured by neutrons includes the orbital part, and in an antiferromagnet is lowered by zero-point fluctuations of the spins, while a calculated one is the spin within a sphere."], "ground_state": {"method": "r²SCAN+U", "program": "our DFT code", "energy_above_hull_meV_per_atom": 0}, "notes_on_the_results": {"notes": ["By their coarse meshes of k-points, the list's energies can be several meV off.", "Learned potentials relaxed some other structures of this formula and put them higher, and DFT didn't calculate them, so one may still be lower.", "Spins are opposed in all of the Cu–Cu pairs at 3.96 Å and in none at 5.60 Å. The spins form alternating (110) layers, 2.8 Å apart. The pairs that O bridges at over 140° are Cu–O–Cu at 3.96 Å (180°), all opposed.", "This is the lowest state found from five collinear starts. The list's distances and energies, per Cu, are from rougher runs with fewer k-points, on the structure relaxed from parallel spins. With the full k-points, and relaxed only where that promised a gain, this state lies 159 meV per Cu below parallel spins. Relaxing this order promised next to no gain, so its structure is the one to which the parallel start relaxed. The list leaves out further states, from 0.0 up. In the list, the states at −8.5 and 0 are metals.", "The electrons with a U may settle in several states, and this is the lowest that a search found in this cell."]}}